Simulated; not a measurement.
{"material": "amorphous La₇₈Zr₂₂ oxide", "family": "amorphous high-κ oxides", "design": {"base": "La", "second": "Zr", "second_percent": 22, "third": null, "third_percent": 0, "fourth": null, "fourth_percent": 0, "nitrogen": 0}, "nominal_atomic_percent": {"La": 29.89, "O": 61.69, "Zr": 8.43}, "method": "One cell of this glass, which learned potentials quenched from the melt and DFT then relaxed. One cell's values scatter about the glass's. Springs kept the hot anions from pairing. So fast a quench leaves more disorder than a real glass has, and the composition may really crystallise or unmix. VASP then calculated the cells in r²SCAN+rVV10 at one k-point, without spin. A cell counts as relaxed if no force is over 0.15 eV/Å. A learned potential proposes how the ions follow a strain or a field, and directions in which it slides are pinned. That can leave one cell's modulus a fifth too high. The moduli are Voigt's averages, an upper bound. Neighbours are counted within 1.32 times the cation's usual distance to its three nearest anions, and their means are over the cations. The mean bond length averages each kind of bond's median. The formation energy is from the elements' crystals and molecules, whose runs had their own cutoff and k-meshes, with no correction. The electrons' responses are plain r²SCAN's. The spectrum is of independent electrons on a finer mesh, with the empty bands raised by HSE06's shift. Tauc's line is fitted where α is 30,000 to 200,000 per cm, and no gap is given where it ends well below the cells' lowest transitions. The index is at 633 nm, from ε∞ in a finite field, with that spectrum's dispersion.", "check_against_measurements": {"summary": "Against measurements on dense films and bulk glasses of oxides and oxynitrides, this method's mean error, and its root-mean-square error in a change, were: density 1% low and 5% (45 cases); Young's modulus 18% low and 21% (29 cases); index 1% high and 3% (34 cases); dielectric constant κ 3% low and 37% (76 cases); Tauc gap 13% low and 23% (31 cases, and 1 with no value). Over amorphous materials of all sorts, they were 1% high and 2% for 50 bond lengths, and 1% high and 13% for 53 coordination numbers. No formation energy or thermal conductivity was compared.", "properties": {"density": {"bar": "met", "least_change_taken_as_resolved": "12%"}, "Young's modulus": {"bar": "missed, with an error in a change of 21% (23% among films), against a bar of 11% and 64% for predicting no change", "least_change_taken_as_resolved": "26%"}, "refractive index": {"bar": "missed, with an error in a change of 4.1% among films, against a bar of 3.5% and 19% for predicting no change", "least_change_taken_as_resolved": "7%"}, "dielectric constant κ": {"bar": "missed, with an error in a change of 37% (45% among films), against a bar of 15% and 90% for predicting no change", "least_change_taken_as_resolved": "57%"}, "Tauc gap": {"bar": "missed, with an error in a change of 23%, against a bar of 9% and 39% for predicting no change", "least_change_taken_as_resolved": "26%"}, "mean bond length": {"bar": "missed, with an error in a change of 2.7% among films, against a bar of 2% and 22% for predicting no change", "least_change_taken_as_resolved": "4%"}, "mean coordination number": {"bar": "missed, with an error in a change of 13% (15% among films), against a bar of 10% and 69% for predicting no change", "least_change_taken_as_resolved": "17%"}}}, "known_limit": "In the comparison with measurements, five of nine films with much La or Zr had a calculated κ of 1.6 to 1.8 times the measured one, though two of LaLuO₃ had a third too little. So a rise in κ that comes from adding either may not be real.", "atoms_in_the_cell": {"La": 30, "O": 63, "Zr": 9}, "density_g_per_cm3": 6.04, "youngs_modulus_gpa": 70.989, "mean_coordination": 6.436, "mean_bond_length_angstrom": 2.396, "formation_energy_ev_per_atom": -3.687, "static_dielectric_constant": 24.786, "refractive_index": 2.087, "tauc_gap_ev": 5.032, "bulk_modulus_gpa": 78.671, "shear_modulus_gpa": 26.3, "electronic_dielectric_constant": 4.217, "hse06_gap_between_levels_at_gamma_ev": 5.012, "failures": [], "structure_from_the_learned_potential": {"cubic_cell_side_angstrom": 11.83, "positions_angstrom": {"La": [[10.465, 2.639, 7.786], [0.344, 6.926, 9.446], [10.182, 3.412, 4.458], [1.257, 3.825, 2.435], [4.148, 5.566, 8.89], [7.201, 8.71, 9.182], [3.442, 9.317, 9.371], [7.069, 3.024, 6.729], [7.832, 0.38, 9.326], [2.167, 2.65, 8.033], [5.097, 11.454, 6.544], [5.991, 6.717, 6.342], [3.595, 6.871, 3.723], [9.192, 10.968, 6.203], [8.234, 5.139, 9.408], [4.132, 1.218, 2.202], [6.603, 4.605, 3.124], [9.718, 6.578, 6.289], [1.677, 0.512, 4.61], [1.518, 9.01, 6.326], [9.863, 9.554, 11.691], [7.862, 8.008, 3.448], [1.652, 0.655, 11.193], [2.965, 6.189, 0.306], [10.234, 6.169, 1.155], [1.881, 9.593, 1.53], [5.569, 10.341, 0.178], [8.075, 2.578, 0.515], [7.743, 0.755, 3.491], [11.095, 0.696, 1.85]], "O": [[2.809, 0.616, 9.141], [4.014, 1.237, 11.687], [6.348, 2.024, 10.75], [5.173, 7.716, 8.272], [5.321, 8.251, 11.079], [0.43, 3.625, 6.374], [7.348, 10.657, 7.642], [5.02, 6.183, 1.842], [9.928, 9.321, 9.052], [5.438, 5.249, 11.075], [11.716, 10.822, 6.665], [7.762, 10.369, 10.854], [1.975, 7.149, 2.029], [2.862, 10.354, 11.419], [3.927, 11.326, 4.289], [0.663, 5.222, 11.667], [6.87, 10.778, 4.749], [9.701, 8.715, 5.042], [9.924, 11.285, 3.786], [9.923, 0.299, 8.26], [9.23, 4.257, 6.489], [1.771, 5.191, 8.426], [5.904, 2.948, 1.495], [1.886, 0.221, 1.963], [11.053, 7.675, 11.389], [2.32, 4.849, 4.406], [3.436, 10.086, 7.077], [1.058, 9.175, 8.689], [8.862, 0.648, 1.224], [0.331, 2.363, 9.552], [0.024, 1.989, 3.643], [11.395, 10.261, 1.624], [9.865, 8.249, 2.252], [3.475, 4.26, 6.833], [5.527, 8.249, 4.472], [10.631, 4.84, 9.194], [7.854, 6.142, 1.803], [0.198, 6.887, 6.79], [2.802, 2.389, 3.597], [8.46, 3.01, 2.907], [5.315, 11.02, 9.65], [2.639, 7.172, 10.104], [4.067, 9.303, 2.138], [5.041, 5.134, 4.721], [5.946, 11.555, 2.233], [0.972, 9.707, 4.024], [6.286, 4.871, 7.894], [3.937, 3.19, 9.701], [11.531, 11.179, 10.708], [3.122, 1.613, 6.119], [2.881, 7.044, 6.006], [5.694, 2.447, 4.619], [8.4, 2.751, 8.79], [7.925, 7.001, 10.873], [9.588, 4.172, 11.606], [6.751, 8.744, 1.57], [0.163, 2.438, 0.544], [8.762, 1.5, 5.642], [7.814, 6.156, 4.814], [5.829, 1.38, 7.951], [11.11, 4.942, 3.002], [8.126, 7.009, 7.786], [3.19, 3.835, 0.874]], "Zr": [[10.855, 9.542, 3.505], [4.82, 3.389, 11.614], [11.344, 10.594, 8.751], [5.252, 10.067, 3.528], [6.41, 7.005, 0.458], [3.85, 3.371, 5.059], [1.605, 5.418, 6.384], [11.455, 3.773, 10.864], [4.698, 1.11, 9.672]]}}, "structure_relaxed_by_dft": {"cubic_cell_side_angstrom": 11.813, "positions_angstrom": {"La": [[10.441, 2.671, 7.8], [0.35, 6.937, 9.446], [10.174, 3.406, 4.446], [1.268, 3.847, 2.44], [4.166, 5.55, 8.89], [7.187, 8.705, 9.161], [3.439, 9.304, 9.326], [7.039, 3.025, 6.708], [7.818, 0.385, 9.294], [2.165, 2.654, 8.043], [5.101, 11.423, 6.502], [5.956, 6.705, 6.33], [3.589, 6.872, 3.7], [9.191, 10.959, 6.189], [8.193, 5.142, 9.432], [4.1, 1.211, 2.204], [6.615, 4.611, 3.116], [9.701, 6.565, 6.311], [1.653, 0.485, 4.649], [1.509, 8.994, 6.3], [9.844, 9.578, 11.659], [7.853, 8.04, 3.487], [1.665, 0.651, 11.2], [2.963, 6.186, 0.299], [10.241, 6.194, 1.157], [1.834, 9.53, 1.502], [5.553, 10.34, 0.147], [8.07, 2.558, 0.496], [7.699, 0.753, 3.47], [11.079, 0.716, 1.843]], "O": [[2.797, 0.607, 9.133], [4.029, 1.204, 11.661], [6.339, 1.98, 10.73], [5.163, 7.719, 8.268], [5.303, 8.23, 11.08], [0.435, 3.611, 6.387], [7.344, 10.632, 7.602], [5.019, 6.149, 1.843], [9.935, 9.341, 8.999], [5.505, 5.216, 11.065], [11.792, 10.929, 6.637], [7.731, 10.369, 10.835], [1.917, 7.051, 2.029], [2.898, 10.308, 11.425], [3.933, 11.305, 4.258], [0.659, 5.242, 11.64], [6.917, 10.669, 4.666], [9.722, 8.717, 5.059], [9.905, 11.284, 3.775], [9.918, 0.326, 8.243], [9.194, 4.25, 6.461], [1.771, 5.171, 8.426], [5.907, 2.919, 1.503], [1.862, 0.212, 1.909], [11.098, 7.724, 11.394], [2.318, 4.835, 4.421], [3.42, 10.087, 7.025], [1.057, 9.173, 8.644], [8.862, 0.618, 1.143], [0.322, 2.37, 9.544], [0.024, 1.984, 3.657], [11.37, 10.268, 1.624], [9.844, 8.259, 2.253], [3.491, 4.25, 6.841], [5.521, 8.215, 4.485], [10.599, 4.877, 9.188], [7.85, 6.161, 1.819], [0.203, 6.869, 6.739], [2.794, 2.392, 3.593], [8.467, 2.975, 2.897], [5.304, 10.989, 9.592], [2.64, 7.171, 10.087], [3.949, 9.144, 2.257], [5.052, 5.09, 4.719], [5.898, 11.52, 2.21], [0.973, 9.694, 4.008], [6.274, 4.865, 7.895], [3.936, 3.185, 9.696], [11.525, 11.174, 10.683], [3.103, 1.603, 6.118], [2.894, 7.038, 6.015], [5.677, 2.392, 4.633], [8.392, 2.768, 8.828], [7.943, 7.041, 10.902], [9.572, 4.176, 11.602], [6.664, 8.76, 1.633], [0.164, 2.466, 0.548], [8.677, 1.473, 5.633], [7.797, 6.169, 4.813], [5.813, 1.379, 7.913], [11.079, 4.937, 2.993], [8.11, 7.002, 7.797], [3.189, 3.819, 0.852]], "Zr": [[10.838, 9.546, 3.499], [4.831, 3.366, 11.607], [11.357, 10.621, 8.724], [5.242, 10.009, 3.488], [6.407, 7.012, 0.485], [3.844, 3.341, 5.061], [1.622, 5.412, 6.384], [11.438, 3.787, 10.852], [4.685, 1.099, 9.636]]}}, "run_times": ["melt and quench on the learned potential PET-MAD-S 1.6, 3 runs (99 atoms): 3,971 to 5,597 s each on 4 vCPUs (Intel Xeon).", "r²SCAN+rVV10 relaxation in VASP, 6 runs (99 to 102 atoms): 875 to 1,813 s each on 16 vCPUs (AMD EPYC).", "r²SCAN response to a field in VASP, 4 runs (99 to 102 atoms): 2,465 to 5,806 s each on 16 vCPUs (AMD EPYC, Intel Xeon).", "r²SCAN+rVV10 force constants in VASP, 4 runs (99 to 102 atoms): 1,096 to 2,836 s each on 16 vCPUs (AMD EPYC, Intel Xeon).", "r²SCAN+rVV10 elastic constants in VASP, 6 runs (99 to 102 atoms): 1,874 to 5,155 s each on 16 vCPUs (AMD EPYC, Intel Xeon).", "HSE06 levels in VASP, 4 runs (99 to 102 atoms): 515 to 811 s each on 16 vCPUs (AMD EPYC).", "r²SCAN optical spectrum in VASP, 4 runs (99 to 102 atoms): 1,427 to 2,130 s each on 16 vCPUs (AMD EPYC, Intel Xeon).", "melt and quench on the learned potential PET-MAD-S 1.6 (with VASP's single points, to correct its pressure), 3 runs (102 atoms): 8,254 to 13,406 s each on 4 vCPUs (AMD EPYC)."]}